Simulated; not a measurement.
{"formula": "Y6C2TeS3", "space_group": "C2/m", "property": "Bader charges", "method": {"name": "r²SCAN, with Bader's analysis of the density", "program": "our DFT code", "known_error": "In our tests on over 100 crystals, our DFT code's and VASP's mean charges of an element differed by 0.01 e in the median, and by about 0.3 e at most, in perchlorates, where our DFT code's match a calculation with all the electrons."}, "notes": ["Sites are numbered by element in the order of the structure's list, and are given only where an element's atoms differ by 0.05 e or more.", "A Bader charge is not an oxidation state: in a salt it's usually smaller, and in an alloy it also counts how the atoms share the space.", "Our own script averages the atoms' charges, and gives any maximum of the density on a bond between two like atoms of a non-metal or metalloid to those atoms.", "Electrons between the atoms, as in an electride, count as an atom's unless the density has a maximum there.", "The values leave out spin–orbit coupling."], "values": {"mean_charges_e": {"Y": 1.79, "C": -2.37, "Te": -1.38, "S": -1.55}, "charges_of_unlike_sites_e": {"Y1": 1.81, "Y2": 1.83, "Y3": 1.73, "S1": -1.63, "S2": -1.51}, "mean_basin_volumes_Å3": {"Y": 15.1, "C": 22.2, "Te": 34.4, "S": 28.3}}, "structure": {"cell": {"a": 17.004, "b": 3.838, "c": 7.989, "beta": 102.29}, "sites": [["Y", "4i", 0.1766, 0, 0.5666], ["Y", "4i", 0.1781, 0, 0.1331], ["Y", "4i", 0.477, 0, 0.714], ["C", "4i", 0.3288, 0, 0.6594], ["Te", "2a", 0, 0, 0], ["S", "2c", 0, 0, 0.5], ["S", "4i", 0.3386, 0, 0.1652]], "relaxed_in": "r²SCAN", "starting_structure": "a calculated one from the Alexandria database"}, "ground_state": {"method": "r²SCAN", "program": "our DFT code", "energy_above_hull_meV_per_atom": 79, "magnetic_order": "none"}, "run_times": {"this_property": ["Our DFT code, r²SCAN single point with Bader charges (12 atoms, 405 k-points): 13 s on 16 vCPUs (AMD EPYC)."]}}